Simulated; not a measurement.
{"formula": "MgRhZn4", "space_group": "F-43m", "property": "orbital make-up of the electronic states", "method": {"name": "r²SCAN, with Löwdin's projections of the states", "program": "our DFT code", "known_error": "In our tests on 61 crystals, our DFT code and VASP agreed within 0.05 eV on a centre and 1 point on a share nine times in ten, but another choice of orbitals often changes a share by 10 to 60% of itself, and typically moves a centre by 0.1 eV, or by 0.3 for an early metal's d and 0.7 for a metal's p."}, "notes": ["Our DFT code projects the states on free atoms' orbitals, made orthogonal by Löwdin's method, and our own script averages over energy, so counts and shares are approximate.", "A shell's centre is the mean energy of the middle 80% of its filled states, over all its element's atoms, and its marks are the means around their 10% and 90% points. Its count includes its share of the bonds, so a formally empty shell has one too.", "In our tests against measurement (in arXiv:1505.05245 and arXiv:2007.11150), r²SCAN put the d states of Zn and Cd 1.6 to 3.2 eV too high.", "Energies are from the Fermi level, and states are counted down to −12 eV, or −17 for Zn 3d. A shell may have gaps between its marks, so its centre is a mean and needn't be a level. Weight in a distant band can pull a mark far out, and the centre too.", "Densities of states are of both spins, and are converged to about 5%, except beside narrow peaks and in dips. Those at the Fermi level are averaged over about 0.1 eV, so beside a steep edge they take in its tail."], "caution": "Some of these results are doubtful; see the notes after them.", "structure": {"cell": {"a": 6.982}, "sites": [["Mg", "4a", 0, 0, 0], ["Rh", "4c", 0.25, 0.25, 0.25], ["Zn", "16e", 0.6245, 0.6245, 0.6245]], "relaxed_in": "r²SCAN", "starting_structure": "a calculated one from the Alexandria database"}, "values": {"filled_shells": {"Rh 4d": {"electrons_per_atom": 8.9, "centre_eV": -1.73, "lower_mark_eV": -3.5, "upper_mark_eV": -0.7}, "Zn 3d": {"electrons_per_atom": 10.0, "centre_eV": -7.6, "lower_mark_eV": -8.3, "upper_mark_eV": -7.0}}, "states_at_the_fermi_level_per_eV_per_atom": 0.35, "mean_states_per_eV_per_atom_in_ranges_from_the_fermi_level": {"−1.5 to 0 eV": 0.61, "−0.3 to 0 eV": 0.47, "0 to 0.3 eV": 0.29, "0 to 1.5 eV": 0.15}, "shares_at_the_fermi_level_percent": {"Rh 4d": 21, "Zn 3d": 2, "the rest": 77}, "states_at_the_fermi_level_per_eV_per_atom_of_its_element": {"Rh 4d": 0.45, "Zn 3d": 0.008}}, "ground_state": {"method": "r²SCAN", "program": "our DFT code", "energy_above_hull_meV_per_atom": 66, "magnetic_order": "none"}, "notes_on_the_results": {"notes": ["Within 1.5 eV of the Fermi level the density of states, per eV and atom and averaged over about 0.1 eV, is highest (1.23) at the lower end of that range. Within 1.5 eV of the Fermi level it is lowest (0.041) at +0.85 eV.", "The rest of the states lies in shells that aren't named, such as most elements' outer s, or in no orbital, as between the atoms. At the Fermi level it is so large that the named shells are a poor description. Most metals' empty p shells aren't projected on, so their neighbours' counts and shares take in part of that weight."]}, "run_times": {"this_property": ["Our DFT code, r²SCAN single point with density of states (6 atoms, 9×9×9 k-mesh, 16×16×16 k-mesh for the density of states): 37 s on 4 vCPUs (Intel Xeon)."]}}